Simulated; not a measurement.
{"formula": "KTlUO4", "space_group": "I4mm", "property": "electric field gradients and quadrupole couplings", "method": {"name": "r²SCAN", "program": "dft", "known_error": "In our tests on 74 crystals, 83 quadrupole couplings of various elements lay typically 10% from the measured ones, and within 25% four times in five, though small ones can be far off."}, "notes": ["The gradients are for atoms at rest. Vzz is the tensor's principal value of largest size. A coupling is the size of eQVzz/h, for the isotope's tabulated quadrupole moment Q (Stone, IAEA, INDC(NDS)-0833, 2021). A site's number counts its element's sites in the structure's order. The gradients are calculated with harder PAW data than usual, which can change the gradients at elements other than U by about a tenth.", "Spin–orbit coupling is left out, which can move the gradients at and beside Tl and U. In our tests it moved some heavy elements' by next to nothing, and Bi's in Bi₂Se₃ by over half.", "The remaining notes are on the crystal's structure and ground state.", "Where empty 5f levels set the gap, that in r²SCAN can be far narrower than a hybrid functional's, and we haven't tested it against measurement.", "With spin–orbit coupling a gap in r²SCAN is usually too narrow, so it needn't be nearer the real one than the gap without."], "structure": {"cell": {"a": 4.349, "c": 13.534}, "sites": [["K", "2a", 0, 0, 0], ["Tl", "2a", 0, 0, 0.3055], ["U", "2a", 0, 0, 0.6543], ["O", "2a", 0, 0, 0.5126], ["O", "2a", 0, 0, 0.7971], ["O", "4b", 0, 0.5, 0.1524]], "relaxed_in": "r²SCAN", "starting_structure": "a calculated one from the Alexandria database"}, "values": {"sites": {"K": {"Vzz_1e21_V_per_m2": -1.2, "asymmetry": 0.0, "isotope": "39K", "quadrupole_coupling_size_MHz": 1.74, "highest_NQR_line_MHz": 0.872}, "Tl": {"Vzz_1e21_V_per_m2": -5.78, "asymmetry": 0.0}, "U": {"Vzz_1e21_V_per_m2": 39.7, "asymmetry": 0.0, "Vzz_axis": "along c (towards a neighbouring O)"}, "O1": {"Vzz_1e21_V_per_m2": 1.86, "asymmetry": 0.0, "isotope": "17O", "quadrupole_coupling_size_MHz": 1.15, "highest_NQR_line_MHz": 0.346}, "O2": {"Vzz_1e21_V_per_m2": 0.62, "asymmetry": 0.0, "isotope": "17O", "quadrupole_coupling_size_MHz": 0.385, "highest_NQR_line_MHz": 0.116}, "O3": {"Vzz_1e21_V_per_m2": -2.72, "asymmetry": 0.14, "isotope": "17O", "quadrupole_coupling_size_MHz": 1.68, "highest_NQR_line_MHz": 0.503}}}, "ground_state": {"method": "r²SCAN", "program": "dft", "energy_above_hull_meV_per_atom": 16, "magnetic_order": "none"}, "run_times": {"this_property": ["r²SCAN single point with electric field gradients (7 atoms, 288 k-points, 800 eV cutoff): 68 s on 4 vCPUs (Intel Xeon)."]}}